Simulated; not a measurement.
{"formula": "SnO", "space_group": "Pmn2_1", "property": "Pockels effect", "method": {"name": "r²SCAN perturbation theory for χ⁽²⁾, the Raman tensors and the Born charges, and r²SCAN+rVV10 finite displacements for the vibrations at Γ, in a clamped cell at 0 K and at low optical frequency", "program": "The DFT code, with our own scripts for combining those by Veithen, Gonze and Ghosez's formula", "known_error": "In our tests on ten bulk crystals with gaps over 1.5 eV in r²SCAN, a main entry was typically 16% from the measured one and 0.6 to 1.3 times it, but three or four times off against films of AlN and GaN, and other entries were rougher."}, "notes": ["r is in Voigt's notation, with x, y and z along a, b and c. Symmetry gives the entries that aren't listed, and all change sign in the inverted crystal.", "Each largest value is over all polarisations of the light and directions of the field. The field's sense, which isn't given, is the one that makes r positive, and its parts' signs follow that.", "A field E changes the refractive index n by −n³rE/2.", "Where a cation has a lone pair, as Pb, Bi and Sn can, r²SCAN can greatly overstate the polar distortion, as it did in PbTiO₃ and Sn₂P₂S₆.", "The values leave out spin–orbit coupling.", "The remaining notes are on the crystal's structure and ground state.", "A real form can lie above another if it is made at high pressure or temperature. DFT can also misrank two forms, as r²SCAN puts rutile above anatase, and hcp Co above bcc.", "The gap in r²SCAN+rVV10 is typically 20 to 30% too narrow, by our tests."], "caution": "The crystal's structure or ground state is in some doubt; see the notes after the results.", "values": {"largest_r_pm_per_V": 2.53, "largest_n3r_pm_per_V": 36.0, "largest_n3r_over_the_permittivity_along_the_field_pm_per_V": 3.36, "of_the_largest_r": {"light_polarised": "at θ = 66° from z and φ = 90° from x", "field": "at θ = 29° from z and φ = 90° from x", "electrons_part_pm_per_V": 0.08, "ions_part_pm_per_V": 2.44, "clamped_permittivity_along_the_field": 10.9, "vibrations_that_give_most": [{"frequency_cm-1": 164, "part_pm_per_V": 2.85, "kinetic_energy": "57% on Sn and 43% on O"}, {"frequency_cm-1": 242, "part_pm_per_V": -0.9, "kinetic_energy": "51% on Sn and 49% on O"}]}, "of_the_largest_n3r_over_the_permittivity": {"light_polarised": "at θ = 60° from z and φ = 90° from x", "field": "at θ = 45° from z and φ = 90° from x", "refractive_index": 2.418, "r_pm_per_V": 2.47, "electrons_part_pm_per_V": 0.09, "ions_part_pm_per_V": 2.39, "clamped_permittivity_along_the_field": 10.4, "vibrations_that_give_most": [{"frequency_cm-1": 164, "part_pm_per_V": 2.24, "kinetic_energy": "57% on Sn and 43% on O"}, {"frequency_cm-1": 242, "part_pm_per_V": -0.72, "kinetic_energy": "51% on Sn and 49% on O"}]}, "r_pm_per_V": {"r23": 2.48, "r42": 1.66, "r33": 0.83, "r51": 0.82, "r13": -0.48}, "electrons_parts_pm_per_V": {"r23": 0.06, "r42": 0.07, "r33": 0.07, "r51": 1.32, "r13": 1.0}, "ions_parts_pm_per_V": {"r23": 2.41, "r42": 1.59, "r33": 0.76, "r51": -0.5, "r13": -1.48}, "refractive_indices_for_light_polarised": {"along a": 2.728, "along b": 2.434, "along c": 2.371}}, "measured": ["Measured on SnO (P4/nmm): refractive index 2.78 (at 589 nm)."], "structure": {"cell": {"a": 3.303, "b": 5.757, "c": 4.001}, "sites": [["Sn", "2a", 0, 0.2295, 0], ["O", "2a", 0, 0.8936, 0.2156]], "relaxed_in": "r²SCAN+rVV10", "starting_structure": "a calculated one from the Materials Project"}, "ground_state": {"method": "r²SCAN+rVV10", "program": "dft", "energy_above_hull_meV_per_atom": 130, "magnetic_order": "none"}, "notes_on_the_results": {"notes": ["The electrons' response keeps r²SCAN's own gap, which is about 1.8 eV on its k-mesh, though a mesh can miss the band edges. The cell is clamped, as above its acoustic resonances, so the part that a piezoelectric strain adds is left out.", "The product n³r is largest for about the same light and field as r.", "The remaining notes are on the crystal's structure and ground state.", "Another structure of this formula, a measured one (COD 1100021) in space group P4/nmm, lies 91 meV per atom below the crystal."]}, "run_times": {"this_property": ["r²SCAN DFPT Raman tensors and χ⁽²⁾ with their ground state (4 atoms, 168 k-points, 480-point k-mesh for the density and further k-points of its own for the field's response): 31 s on 16 vCPUs (AMD EPYC).", "r²SCAN+rVV10 finite-difference Γ-point phonons with their ground state (4 atoms, 180 k-points): 13 s on 16 vCPUs (AMD EPYC).", "r²SCAN DFPT permittivity and Born charges with their ground state (4 atoms, 180 k-points, further k-points of its own for the field's response): 14 s on 4 vCPUs (AMD EPYC).", "Together these used 13 vCPU-minutes."]}}